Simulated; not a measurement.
{"formula": "Ba1.125Sr1.875GeO", "space_group": "Pnma", "property": "random alloy", "of": {"alloy": "(Ba1-xSrx)3GeO", "x": 0.625}, "method": {"name": "r²SCAN+rVV10 on a special quasirandom cell of 80 atoms, at 0 K and without the entropy of mixing; the gap is HSE06's without spin–orbit coupling, self-consistent on one k-point, plus what a dense mesh adds in the end members, and with degenerate band edges averaged", "program": "The DFT code, and icet 4.0 for the arrangement", "known_error": "In our tests on 27 semiconductors to which it gave under 1 eV, HSE06 missed the measured gap by 0.2 eV on average; in 15 alloys, mostly of tetrahedral semiconductors, its bowing was 0.2 eV off on average."}, "notes": ["The gap with spin–orbit coupling is HSE06's, less the 0.03 eV that the coupling takes from the end members' gaps in r²SCAN+rVV10, in proportion.", "The distances are means over each shared site's 2 nearest atoms.", "Ba is spread evenly over 2 kinds of site, though real atoms may prefer one."], "values": {"band_gap_eV": 0.61, "band_gap_with_spin_orbit_eV": 0.58, "gap_type": "direct", "valence_top_at": "Γ", "conduction_bottom_at": "Γ", "bowing_at_this_x_eV": 0.28, "end_members_gaps_in_this_structure_eV": {"Ba3GeO": 0.58, "Sr3GeO": 0.73}, "mixing_energy_meV_per_atom": 18.5, "interaction_parameter_eV_per_shared_site": 0.131, "formation_energy_eV_per_atom": -1.591, "density_g_per_cm3": 4.95, "volume_Å3_per_atom": 27.35, "volume_above_vegards_law_percent": 0.4, "mean_nearest_neighbour_distances_Å": {"Ba–O": 2.69, "Sr–O": 2.57}}, "structure": {"cell": {"a": 7.294, "b": 10.313, "c": 7.272}, "sites": [[{"Ba": 0.375, "Sr": 0.625}, "4c", 0.0094, 0.25, 0.0633], [{"Ba": 0.375, "Sr": 0.625}, "8d", 0.2216, 0.0329, 0.7213], ["Ge", "4c", 0.4775, 0.25, 0.994], ["O", "4a", 0, 0, 0]], "relaxed_in": "r²SCAN+rVV10", "starting_structure": "one between the relaxed Ba3GeO and Sr3GeO, both begun in the structure of Ba3GeO, which is a calculated one from the Materials Project"}, "ground_state": {"method": "r²SCAN+rVV10", "program": "dft", "energy_above_hull_meV_per_atom": 33}, "notes_on_the_results": {"notes": ["Among measured and predicted phases the hull is of Sr3GeO (Pnma), Ba2Ge (Pnma) and SrO (Fm-3m), and lies 15 meV per atom below the end members in this structure, from which the mixing energy is taken.", "The structure is the supercell's average, in Ba3GeO's symmetry, and the atoms lie up to 0.21 Å from its sites. A learned potential took the relaxation's first steps, and DFT finished it.", "The formation energy is relative to fcc Sr (ferromagnetic in r²SCAN+rVV10, unlike the real metal; the moments lower that metal by about 8 meV per Sr atom), bcc Ba, diamond Ge and O₂ molecules."]}, "run_times": {"this_property": ["r²SCAN+rVV10 single point, 2 runs (20 atoms): 23 s (72 k-points) and 28 s (3×3×3 k-mesh, spin-polarised) on 4 vCPUs.", "r²SCAN+rVV10 relaxation (20 atoms, 36 k-points, 4 steps): 65 s on 4 vCPUs (Intel Xeon Platinum 8259CL).", "r²SCAN+rVV10 single point with band energies, 6 runs: from 10 s (20 atoms, 36 k-points, bands at 4 k-points) to 3.1 min (80 atoms, 1 k-point, bands at 2 k-points) on 4 vCPUs, summing to 5.9 min.", "The learned potential PET-MAD, first guess at the structure, which DFT may not use (20 atoms): 16 s on 4 vCPUs (AMD EPYC).", "r²SCAN+rVV10 single point, 4 runs (20 atoms): from 15 s (32 k-points) to 33 s (24 k-points, spin-polarised) on 4 vCPUs (AMD EPYC), summing to 98 s.", "r²SCAN+rVV10 single point (20 atoms, 72 k-points): 14 s on 16 vCPUs (AMD EPYC).", "r²SCAN+rVV10 relaxation, 3 runs: from 10 s (20 atoms, 24 k-points, 4 steps) to 1.9 min (80 atoms, 2×2×2 k-mesh, 5 steps) on 16 vCPUs (AMD EPYC), summing to 2.3 min.", "r²SCAN+rVV10 single point with band energies, 2 runs (20 atoms, 54 k-points): 10 s (bands at 5 k-points) and 19 s (bands at 74 k-points) on 16 vCPUs (AMD EPYC).", "The learned potential PET-MAD, relaxations of the shaken end members, with the choice of their supercell (80 atoms): 60 s on 4 vCPUs (AMD EPYC).", "HSE06 single point with band energies, 2 runs (20 atoms, bands at 3 k-points): 37 s (24 k-points) and 68 s (32 k-points) on 32 vCPUs (Intel Xeon).", "HSE06 single point with band energies, 2 runs (20 atoms, 4 k-points, bands at 3 k-points): 98 s to 2.0 min each on 16 vCPUs (Intel Xeon).", "icet and the learned potential PET-MAD, search for a special quasirandom structure, and its relaxation to start DFT from (80 atoms): 55 s on 4 vCPUs (AMD EPYC).", "r²SCAN+rVV10+SOC single point with band energies, 2 runs (20 atoms, 4 k-points, bands at 3 k-points): 62 to 91 s each on 4 vCPUs (Intel Xeon).", "HSE06 single point with unfolded bands, 2 runs (80 atoms, 1 k-point, bands at 1 k-point): 21 to 44 min each on 16 vCPUs.", "Together these used 21 vCPU-hours.", "Its runs, timed or not, include those on its pure end members."]}}